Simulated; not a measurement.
{"formula": "ScZr2Ru3", "space_group": "P4/mmm", "property": "plasma frequency and Fermi velocity", "method": {"name": "r²SCAN", "program": "The DFT code and BoltzTraP2 26.3.1", "known_error": "In our tests on 28 metals, its plasma frequencies missed the measured ones by 13% in the median and were mostly too high, most of all in the magnets Fe and FeSn, at 1.7 and 2.6 times the measured."}, "notes": ["BoltzTraP2 interpolated the bands from 192 irreducible k-points. The sums over the Fermi surface are at 300 K, without spin–orbit coupling. The plasma frequency is Drude's, unscreened. All electrons are taken to have one mean free path λ, which isn't calculated. Correlations that make electrons heavier are left out."], "structure": {"cell": {"a": 3.242, "c": 9.71}, "sites": [["Sc", "1a", 0, 0, 0], ["Zr", "2g", 0, 0, 0.3295], ["Ru", "1d", 0.5, 0.5, 0.5], ["Ru", "2h", 0.5, 0.5, 0.169]], "relaxed_in": "r²SCAN", "starting_structure": "a calculated one from the Open Quantum Materials Database"}, "values": {"plasma_frequency_eV": 5.26, "rms_fermi_velocity_1e5_m_per_s": 7.82, "resistivity_times_mean_free_path_1e-16_ohm_m2": 14.5, "lowest_plasma_frequency_eV": 5.02, "highest_plasma_frequency_eV": 5.37, "resistivity_times_mean_free_path_along_best_axis_1e-16_ohm_m2": 14.0, "resistivity_times_mean_free_path_along_worst_axis_1e-16_ohm_m2": 15.8}, "ground_state": {"method": "r²SCAN", "program": "dft", "energy_above_hull_meV_per_atom": 8, "magnetic_order": "none"}, "notes_on_the_results": {"notes": ["The plasma frequency is 5.37 eV in the ab plane and 5.02 along c, with a root mean square of 5.26. On their own k-mesh, these sums have 0.29 states per eV and atom at the Fermi level.", "The resistivity times λ is 14.0 × 10⁻¹⁶ Ω m² in the ab plane and 15.8 along c, with a harmonic mean of 14.5.", "The remaining notes are on the crystal's structure and ground state.", "The crystal lies 8 meV per atom above another structure of this formula, one from Alexandria in space group P-3m1."]}, "run_times": {"this_property": ["r²SCAN single point with band energies, 3 runs (6 atoms, 432 k-points): from 11 s (bands at 84 k-points) to 22 s (bands at 320 k-points) on 4 vCPUs (AMD EPYC), summing to 48 s.", "BoltzTraP2, band interpolation and Boltzmann transport, 2 runs (6 atoms, 5 bands): 9 s (192 irreducible k-points) and 10 s (84 irreducible k-points) on 4 vCPUs (AMD EPYC).", "Together these used 4.5 vCPU-minutes."]}}